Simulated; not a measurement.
{"formula": "Ni3Pt2", "space_group": "R-3m", "property": "magnetocrystalline anisotropy and orbital moments", "method": {"name": "r²SCAN with spin–orbit coupling, in the projected form, by second variation, summed by tetrahedra", "program": "dft", "known_error": "On 20 ferromagnetic metals in our tests, given their measured structures and orders, it had the measured easy direction for 16 and the anisotropy constant within a factor of two for 10, but another order can reverse its sign. r²SCAN has no unique form for spins that can tilt. On 60 random magnets with small cells, in the DFT code but with smearing, older PAW data and coarser k-meshes, the spin–orbit part in its multicollinear form, which we trust less, differed from the projected form's by a median of 21%, and had the other sign for 6. In the projected form, second variation came within 10% of self-consistent runs for 56 of the 58 of those that had both."}, "notes": ["The anisotropy field is 2K/M, the magnetic hardness is √(K/μ₀M²), and the bound on the energy product is for a coercivity as large as that field.", "With so heavy an element, second variation can be a third off a self-consistent result.", "The anisotropy is for 0 K, and includes the dipolar energy. We haven't tested the orbital moments against measurements.", "An element's sites are numbered as they come in the structure.", "The remaining notes are on the crystal's structure and ground state.", "r²SCAN can give a metal moments that are too large, or that the real one lacks, and can choose the wrong order."], "caution": "The crystal's structure or ground state is in some doubt; see the notes after the results.", "structure": {"cell": {"a": 2.67, "c": 31.325}, "sites": [["Ni", "3a", 0, 0, 0], ["Ni", "6c", 0, 0, 0.1967], ["Pt", "6c", 0, 0, 0.4012]], "relaxed_in": "r²SCAN", "starting_structure": "a calculated one from the Alexandria database"}, "values": {"anisotropy_constant_MJ_per_m3": 2.53, "anisotropy_energy_meV_per_magnetic_atom": 0.34, "easy_axis": "c", "direction_is_clear_of_the_k_point_error": true, "anisotropy_field_T": 12, "magnetic_hardness_parameter": 3.25, "bound_on_the_energy_product_kJ_per_m3": 60, "spin_magnetisation_T": 0.55, "orbital_moments_μB": {"spins along c": {"Ni1": 0.048, "Ni2": 0.06, "Pt": 0.033}, "spins along a": {"Ni1": 0.018, "Ni2": 0.045, "Pt": 0.064}}}, "ground_state": {"method": "r²SCAN", "program": "dft", "energy_above_hull_meV_per_atom": 64, "magnetic_order": "ferromagnetic"}, "notes_on_the_results": {"notes": ["Spin–orbit coupling is added to the collinear state by second variation. In r²SCAN the spin moments within atomic spheres are Ni1 1.04; Ni2 0.95 and 0.85; Pt 0.23 μB.", "The easy axis is c. Spins at right angles to it, along a, cost 0.340 meV per magnetic atom more, so K = 2.53 MJ/m³, to within about 0.13 from the k-points and how they are summed.", "In meV per magnetic atom, the energy along a less that along c is made of +0.354 from spin–orbit coupling in second variation with smearing, −0.011 from removing the smearing and −0.003 from the dipolar fields between the atoms (without a sample's shape). Half the change in each element's spin–orbit energy is Ni +0.203, Pt +0.125. That splits what two elements cause together equally between them, and would add up to the first part if second order were exact.", "Orbital moments are means over a site's atoms, projected on orthogonalised (Löwdin) atomic orbitals, in second variation, and positive where parallel to the atom's spin.", "The dipolar part is summed over the spin density of the run without spin–orbit coupling. It leaves out each atom's field on itself, taking an atom to be all the points that lie nearest to it.", "In its projected form, r²SCAN sees the spin density only along the direction that is being tested, so a tilt of the spins away from that direction has no exchange field.", "The finest k-mesh has 18,225 points. The directions' energies are summed on it by tetrahedra, which have no smearing but converge more slowly with the k-mesh. The density, the spin and orbital moments and the elements' shares have a Gaussian smearing of 0.1 eV. The PAW data and the cutoff, of 627 eV, are the defaults of the DFT code.", "The remaining notes are on the crystal's structure and ground state.", "Another structure of this formula, one from Alexandria in space group P-1, lies 26 meV per atom below the crystal."]}, "run_times": {"this_property": ["r²SCAN single point (5 atoms, 675 k-points, spin-polarised): 44 s on 4 vCPUs (Intel Xeon).", "NumPy and SciPy, dipolar sum over the spin density: 3 s on 4 vCPUs (Intel Xeon).", "r²SCAN single point with force-theorem magnetic anisotropy, continued from the converged state, 2 runs (5 atoms, 675 k-points, spin-polarised): 3.2 min (5,400-point k-mesh for the non-self-consistent bands) and 8.5 min (18,225-point k-mesh for the non-self-consistent bands) on 4 vCPUs (Intel Xeon).", "Together these used 50 vCPU-minutes."]}}